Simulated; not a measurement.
{"material": "amorphous SiO₂/largely crystalline HfO₂ with an oxide layer of 75% Sr and 25% V", "family": "dipole layers between amorphous silica and largely crystalline hafnia", "design": {"dopant": "V", "codopant": "Sr", "share": 75}, "added_cations_1e14_per_cm2": {"Sr": 5.44, "V": 1.81}, "method": "Learned potentials made this structure. NEP89 quenched the two films, and PET-MAD relaxed them, and then, with every mass set to 25 u, melted the middle of the stack at 5000 K, held it at 3200 K for 4.5 ps, cooled it to 1400 K in 9 ps and then to 100 K, and relaxed it. r²SCAN at 500 eV (PAW, Γ point, dipole correction) then relaxed it for up to 12 steps, towards 0.12 eV/Å. Atoms tagged 0 stayed where the potentials put them, and those tagged 2 moved as one body. The undoped stacks' and crystalline oxides' values were calculated beforehand in the DFT code, with the same PAW files. A threshold shift is the vacuum step of a blank, which is the same stack with a layer of HfO₂, less this stack's.", "check_against_measurements": "This method missed its check: for six elements, differences between mean shifts were 0.32 V off, where 0.25 was allowed and predicting no change gives 0.44. That supports a large change's direction, and not its size. The other quantities are unchecked. Measured with Sr alone, in other stacks: the most negative of five caps of unknown dose (Kirsch et al., Applied Physics Letters, 2008), whose shifts were 0.25 to 0.6 V in size (Sivasubramani et al., VLSI Symposium 2007). No measured shift was compared for V.", "limits": "There is no silicon channel, gate metal or fixed charge, and the layer was put at the interface by hand. The potentials have no explicit long-range electrostatics. PET-MAD's energies favour large dipoles more than r²SCAN's do, so it probably exaggerates differences between layers. The slab's free faces can set its gap. The melt's height is fixed by an assumed volume for each oxide, which the added thickness mostly repeats.", "note": "This is one small glass. Its step scatters from glass to glass by 0.6 to 1.2 V, depending on the layer, so only the mean of many is a prediction. A state's shares are as the DFT code divides it among the atoms, and another division would give other shares.", "zero_of_the_shifts": "The blank only adds HfO₂ to HfO₂, which should shift nothing, yet its vacuum step lies 0.26 ± 0.05 V from that of the stack with no layer, for an unknown cause. So the zero of these shifts is unsure by about that much, and those from the blank were mostly more negative than the measured ones.", "threshold_shift_of_all_cells_V": {"mean": -0.966, "standard_error": 0.083, "cells": 128, "mean_from_the_stack_with_no_layer": -0.702}, "r2SCAN": {"vacuum_step_hafnia_less_silica_eV": -0.614, "slab_gap_eV": 2.377, "highest_filled_state_shares": {"O": 0.92, "Si": 0.0, "Hf": 0.06, "Sr": 0.02, "V": 0.0}, "lowest_empty_state_shares": {"O": 0.29, "Si": 0.01, "Hf": 0.01, "Sr": 0.0, "V": 0.68}, "threshold_shift_V": -0.681, "largest_force_left_eV_per_angstrom": 0.442, "dopants": {"Sr": {"effective_coordination_number": 5.08, "oxygen_bond_angstrom": 2.538, "share_of_its_oxygens_on_Si": 0.52, "share_of_its_oxygens_on_Hf": 0.41}, "V": {"effective_coordination_number": 3.74, "oxygen_bond_angstrom": 1.707, "share_of_its_oxygens_on_Si": 0.38, "share_of_its_oxygens_on_Hf": 0.38}}, "Si_O_Si_bridges": 43, "oxygens_on_one_Si": 10, "O_O_bonds": 0}, "structure_from_the_learned_potentials": {"cell_angstrom": [10.5, 10.5, 29.0], "elements": "O O Si O O O O Si O O O Si O O O Si O Si Si O O O O O O O Si O Si Si O O O Si O O Si O Si O Si O O O O Si O O Si O Si O O O O Si O O Si O O Si Si O O Si Si O Si Si O O O O Hf O O O O O O O O O Hf Hf O Hf Hf O O Hf O Hf O O O Hf O Hf Hf O O O O O O Hf Hf O O O Hf Hf O O Hf O Hf O O Hf O O O Hf O O O O Hf Hf O Hf O O O Hf O O O O Hf Hf Sr O O O O Sr Sr V Sr Sr Sr V O O O O O O O", "tags": "1000100110000110010010110010011010101111100110011111001110000100111100112212111222122212111221121121212122212211121212112222122111122211211121211111111111111111111", "positions_angstrom": [[6.202, 9.507, 9.828], [10.329, 9.98, 5.312], [3.38, 1.358, 6.015], [6.757, 5.049, 8.209], [0.962, 9.141, 9.676], [6.169, 8.656, 5.512], [4.841, 9.188, 7.694], [3.969, 7.907, 12.698], [6.747, 5.382, 15.103], [3.032, 5.545, 5.087], [8.821, 7.913, 5.388], [7.364, 7.682, 6.055], [7.902, 3.769, 6.24], [9.36, 6.586, 9.056], [2.774, 2.291, 10.063], [0.332, 0.782, 6.13], [10.494, 8.426, 7.42], [3.991, 2.221, 9.012], [10.331, 9.633, 8.509], [9.469, 2.91, 8.236], [9.293, 4.215, 10.445], [4.723, 3.605, 8.836], [4.377, 6.214, 8.42], [5.029, 1.057, 9.468], [10.488, 4.592, 6.532], [1.016, 7.548, 5.121], [9.025, 2.714, 9.807], [3.54, 8.05, 5.749], [9.413, 3.357, 6.675], [4.672, 5.042, 12.019], [9.579, 8.136, 13.331], [0.295, 0.471, 7.734], [10.155, 1.699, 10.465], [10.304, 8.426, 5.79], [4.03, 6.264, 12.915], [1.853, 0.997, 5.695], [2.118, 9.532, 10.772], [5.437, 5.386, 10.641], [2.868, 2.662, 11.666], [4.251, 7.383, 18.099], [0.387, 1.353, 11.866], [9.912, 2.078, 5.808], [6.963, 6.157, 5.752], [5.772, 4.241, 12.902], [0.932, 5.011, 9.088], [3.625, 4.202, 5.853], [1.872, 6.428, 7.252], [2.562, 8.316, 11.834], [8.274, 7.808, 9.07], [3.441, 9.562, 9.824], [5.326, 5.112, 9.017], [1.596, 0.249, 11.612], [3.558, 1.579, 7.622], [3.666, 2.724, 5.163], [3.325, 4.24, 11.648], [4.858, 9.972, 9.118], [4.278, 8.594, 14.087], [4.324, 0.111, 5.548], [2.386, 6.914, 5.769], [5.187, 4.408, 6.22], [7.48, 7.823, 7.655], [6.542, 8.671, 11.167], [4.714, 9.126, 6.093], [2.556, 3.998, 7.076], [5.947, 1.166, 14.741], [10.102, 5.498, 9.998], [7.124, 4.626, 13.764], [1.355, 2.615, 12.299], [6.7, 4.818, 6.598], [1.29, 4.928, 7.488], [7.537, 7.554, 10.502], [8.91, 9.339, 9.181], [6.382, 5.801, 23.849], [1.132, 8.555, 22.088], [3.014, 3.404, 18.026], [1.124, 5.827, 21.897], [0.963, 7.524, 18.549], [7.228, 2.498, 16.787], [9.671, 8.684, 16.185], [4.636, 8.557, 22.076], [4.634, 0.582, 21.892], [6.382, 0.551, 23.844], [7.031, 9.595, 12.353], [2.879, 5.802, 23.843], [9.884, 9.675, 22.386], [8.13, 1.838, 23.481], [10.415, 5.824, 14.205], [8.131, 7.086, 23.478], [0.998, 0.805, 19.79], [9.814, 1.769, 19.436], [1.517, 4.751, 18.082], [4.632, 1.839, 23.475], [4.63, 3.305, 22.086], [4.655, 0.799, 19.683], [6.31, 7.139, 19.75], [9.882, 8.239, 23.913], [2.87, 7.184, 20.179], [8.191, 0.653, 19.806], [6.38, 8.242, 23.9], [4.538, 6.019, 19.737], [4.632, 7.092, 23.47], [8.007, 9.921, 18.22], [6.38, 2.992, 23.91], [7.814, 4.8, 18.101], [1.128, 3.302, 22.085], [9.879, 5.798, 23.849], [8.138, 8.552, 22.088], [9.913, 8.899, 18.137], [9.877, 4.421, 22.378], [9.878, 2.99, 23.906], [4.76, 2.165, 18.21], [9.893, 5.065, 20.225], [8.054, 5.864, 19.75], [2.878, 4.423, 22.378], [6.55, 7.872, 16.616], [2.885, 8.241, 23.9], [2.756, 8.619, 18.781], [9.885, 0.549, 23.858], [10.105, 9.847, 14.492], [7.79, 3.141, 14.02], [2.879, 2.991, 23.906], [2.885, 9.674, 22.375], [8.137, 0.576, 21.9], [4.633, 5.826, 21.893], [8.742, 7.343, 18.625], [1.13, 1.838, 23.478], [2.886, 0.55, 23.842], [4.574, 9.863, 18.27], [1.199, 10.045, 18.224], [6.651, 1.947, 19.775], [6.338, 3.442, 18.457], [6.382, 4.423, 22.38], [8.128, 3.298, 22.086], [1.129, 7.088, 23.477], [2.601, 1.904, 19.415], [2.892, 2.93, 16.218], [8.129, 5.826, 21.897], [1.244, 5.802, 19.689], [6.299, 4.622, 20.232], [2.91, 9.969, 20.278], [1.127, 0.58, 21.897], [2.972, 4.64, 20.239], [6.388, 9.674, 22.375], [6.265, 8.632, 18.404], [6.612, 9.269, 14.685], [6.317, 9.946, 20.235], [0.139, 6.239, 11.351], [1.362, 10.193, 14.872], [5.107, 8.018, 11.552], [3.237, 1.128, 14.769], [4.716, 6.319, 15.953], [7.393, 1.866, 15.246], [2.636, 6.821, 9.682], [6.356, 1.496, 11.884], [8.671, 6.279, 16.347], [9.699, 6.476, 12.93], [7.571, 2.269, 10.124], [3.945, 1.804, 12.455], [4.708, 4.74, 18.059], [9.924, 0.753, 12.972], [8.478, 0.552, 15.227], [9.874, 9.785, 20.227], [8.117, 5.636, 12.902]]}, "structure_after_r2SCAN": {"cell_angstrom": [10.5, 10.5, 29.0], "elements": "O O Si O O O O Si O O O Si O O O Si O Si Si O O O O O O O Si O Si Si O O O Si O O Si O Si O Si O O O O Si O O Si O Si O O O O Si O O Si O O Si Si O O Si Si O Si Si O O O O Hf O O O O O O O O O Hf Hf O Hf Hf O O Hf O Hf O O O Hf O Hf Hf O O O O O O Hf Hf O O O Hf Hf O O Hf O Hf O O Hf O O O Hf O O O O Hf Hf O Hf O O O Hf O O O O Hf Hf Sr O O O O Sr Sr V Sr Sr Sr V O O O O O O O", "tags": "1000100110000110010010110010011010101111100110011111001110000100111100112212111222122212111221121121212122212211121212112222122111122211211121211111111111111111111", "positions_angstrom": [[6.232, 9.527, 9.801], [10.329, 9.98, 5.312], [3.38, 1.358, 6.015], [6.757, 5.049, 8.209], [0.98, 9.149, 9.638], [6.169, 8.656, 5.512], [4.841, 9.188, 7.694], [3.974, 7.973, 12.613], [6.728, 5.898, 14.886], [3.032, 5.545, 5.087], [8.821, 7.913, 5.388], [7.364, 7.682, 6.055], [7.902, 3.769, 6.24], [9.382, 6.56, 9.036], [2.831, 2.275, 10.104], [0.332, 0.782, 6.13], [10.494, 8.426, 7.42], [4.006, 2.216, 9.014], [10.331, 9.633, 8.509], [9.469, 2.91, 8.236], [9.33, 4.22, 10.45], [4.723, 3.605, 8.836], [4.363, 6.2, 8.318], [5.077, 1.075, 9.438], [10.488, 4.592, 6.532], [1.016, 7.548, 5.121], [9.018, 2.732, 9.805], [3.54, 8.05, 5.749], [9.413, 3.357, 6.675], [4.698, 5.082, 12.003], [9.78, 8.264, 13.109], [0.295, 0.471, 7.734], [10.146, 1.695, 10.419], [10.304, 8.426, 5.79], [4.019, 6.324, 12.849], [1.853, 0.997, 5.695], [2.115, 9.566, 10.735], [5.343, 5.458, 10.578], [2.895, 2.626, 11.724], [3.552, 7.664, 17.707], [0.383, 1.397, 11.823], [9.912, 2.078, 5.808], [6.963, 6.157, 5.752], [5.894, 4.382, 12.844], [0.964, 4.99, 9.084], [3.625, 4.202, 5.853], [1.872, 6.428, 7.252], [2.565, 8.337, 11.764], [8.296, 7.782, 9.053], [3.45, 9.635, 9.808], [5.303, 5.123, 8.968], [1.554, 0.251, 11.595], [3.558, 1.579, 7.622], [3.666, 2.724, 5.163], [3.404, 4.181, 11.733], [4.88, 9.991, 9.105], [4.254, 8.693, 13.979], [4.324, 0.111, 5.548], [2.386, 6.914, 5.769], [5.187, 4.408, 6.22], [7.48, 7.823, 7.655], [6.575, 8.668, 11.124], [4.714, 9.126, 6.093], [2.556, 3.998, 7.076], [6.098, 1.264, 14.528], [10.145, 5.492, 9.988], [7.179, 4.903, 13.74], [1.344, 2.65, 12.242], [6.7, 4.818, 6.598], [1.29, 4.928, 7.488], [7.532, 7.522, 10.463], [8.92, 9.316, 9.187], [5.576, 6.07, 23.398], [0.326, 8.824, 21.638], [2.222, 3.651, 17.532], [0.318, 6.096, 21.446], [0.221, 7.716, 18.037], [6.851, 2.449, 16.83], [9.07, 8.737, 15.796], [3.83, 8.826, 21.626], [3.829, 0.851, 21.441], [5.577, 0.82, 23.394], [7.098, 9.574, 12.302], [2.074, 6.072, 23.392], [9.079, 9.944, 21.935], [7.324, 2.107, 23.031], [10.609, 6.008, 14.174], [7.325, 7.356, 23.028], [0.202, 1.054, 19.349], [9.029, 2.038, 19.021], [0.662, 5.002, 17.585], [3.826, 2.109, 23.024], [3.825, 3.575, 21.635], [3.822, 1.08, 19.231], [5.556, 7.364, 19.362], [9.076, 8.509, 23.463], [2.083, 7.436, 19.702], [7.386, 0.951, 19.339], [5.574, 8.511, 23.45], [3.767, 6.264, 19.296], [3.826, 7.361, 23.019], [7.24, 10.119, 17.817], [5.574, 3.261, 23.459], [7.074, 4.975, 17.702], [0.322, 3.572, 21.635], [9.073, 6.067, 23.398], [7.332, 8.821, 21.638], [9.103, 9.113, 17.77], [9.071, 4.691, 21.928], [9.073, 3.259, 23.456], [4.008, 2.401, 17.692], [9.121, 5.256, 19.79], [7.268, 6.081, 19.328], [2.073, 4.692, 21.928], [5.906, 8.149, 16.415], [2.079, 8.51, 23.449], [1.957, 8.866, 18.293], [9.079, 0.818, 23.407], [10.068, 9.939, 14.4], [7.835, 3.499, 14.316], [2.074, 3.26, 23.455], [2.079, 9.943, 21.924], [7.332, 0.845, 21.45], [3.827, 6.096, 21.442], [8.163, 7.462, 18.29], [0.324, 2.107, 23.027], [2.08, 0.819, 23.392], [3.721, 10.186, 17.773], [0.361, 10.278, 17.811], [5.787, 2.191, 19.428], [5.58, 3.662, 18.08], [5.576, 4.692, 21.929], [7.322, 3.568, 21.635], [0.323, 7.358, 23.027], [1.826, 2.154, 18.934], [2.096, 3.015, 15.796], [7.323, 6.095, 21.446], [0.469, 6.039, 19.262], [5.478, 4.852, 19.79], [2.1, 10.216, 19.815], [0.322, 0.849, 21.446], [2.167, 4.893, 19.759], [5.583, 9.944, 21.924], [5.379, 8.903, 18.072], [6.748, 9.299, 14.664], [5.488, 10.215, 19.784], [0.266, 6.252, 11.289], [1.32, 10.022, 14.955], [5.116, 8.051, 11.474], [3.192, 1.056, 14.962], [4.419, 6.578, 15.582], [7.394, 2.024, 15.282], [2.677, 6.817, 9.677], [6.32, 1.435, 11.862], [8.938, 5.983, 16.304], [9.873, 6.586, 12.87], [7.558, 2.319, 10.142], [3.906, 1.722, 12.545], [3.942, 4.974, 17.604], [9.907, 0.836, 12.942], [8.612, 0.847, 15.318], [9.067, 10.06, 19.788], [8.304, 5.736, 12.845]]}, "run_times": ["melt and quench of 2 cells with the learned potential PET-MAD, 64 runs (163 atoms): 2,560 to 5,248 s each on 4 vCPUs (AMD EPYC, Intel Xeon).", "r²SCAN relaxation, 128 runs (163 atoms): 107 to 1,574 s each on 16 vCPUs (AMD EPYC, Intel Xeon).", "HSE06 single point, 4 runs (163 atoms): 439 to 1,027 s each on 16 vCPUs (AMD EPYC, Intel Xeon)."]}